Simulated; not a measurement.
{"material": "amorphous Tm₂O₃ on monolayer MoSe₂", "family": "amorphous insulators on monolayer channels", "design": {"channel": "MoSe2", "host": "Tm", "guest": null, "share": 0.4, "nitrogen": 0}, "what": "one periodic stack of amorphous Tm₂O₃ and monolayer MoSe₂, with two interfaces", "formula": "Mo12Tm46H8O73Se24", "method": "A stack is periodic, with one perfect trigonal prismatic sheet of 12 formula units between the two faces of a film of the insulator. The film was melted and quenched alone by the learned potential PET-MAD, with every mass set to 25 u, and four hydrogens on each face, which extra anions balance (two H₂O in an oxide). Restraints kept it within 21 Å, the anions apart, and each hydrogen on an anion near its face. That potential, with D3's dispersion, laid the sheet on the film and set the stack's height. Then r²SCAN+rVV10 relaxed its atoms for up to about eight steps at Γ, and r²SCAN at one other k-point lined up the sheet and the film's middle by the potentials at their atoms. The insulator's edges are medians over 6 cells of the glass alone, which PET-MAD quenched and r²SCAN relaxed. They are from PBE0 with 1/ε∞ of exact exchange, in one snapshot of PET-MAD's zero-point and 300 K vibrations. The sheet is cut from the 2H crystal, as r²SCAN+rVV10 relaxes that. Its edges are the free sheet's in HSE06, each moved as spin–orbit coupling moves r²SCAN's. The code is our DFT code, but for the crystal, the spin–orbit shifts and the glass's ε∞, which are VASP's.", "check_against_measurements": {"summary": "This method failed its check, against 20 barriers for holes by photoemission on MoS₂ and WS₂ of one or more layers. A change of insulator was 1.31 eV off (root mean square), where 0.5 was allowed and predicting no change gives 1.28. The values were 1.0 eV off, and the worst, one each of TiO₂ and ZnO, 2.5 eV. Three changes of channel on silica were 0.95 eV off, against 0.57. Six conduction edges by internal photoemission were from 0.4 eV too low to 1.4 eV too high. These figures are from before hydrogen was tethered to the anions in the melt. The channel's gap, which the barrier for electrons subtracts, is unchecked, as are the density, the permittivity and the bonds.", "properties": {}}, "known_limit": "Where our DFT code holds a lanthanide's 4f shell in the core, it uses pslibrary's PAW files with an added f projector. That projector was set by agreement with VASP, so a repeat in VASP isn't wholly independent.", "caveats": ["The barriers rest on the dipoles of the film's faces, which the potential and the assumed amount of hydrogen set, and the standard errors leave that out. The potential feels no long-range field, and nothing keeps a film unpolarised. So a stack's barriers are for the film's middle, between faces whose own can differ by 2 eV. An insulator that is grown on a sheet may meet it quite differently, and its screening of the sheet's gap isn't included.", "A stack has a gap if r²SCAN gives it over 0.3 eV at its one k-point. The others are averaged in, and the mean is unsound if they are the majority.", "The learned potential treated Tm as Lu. DFT has Tm with its 4f shell in the core, so the edges leave out any 4f levels.", "By our own rule, a cell is partly crystallised if its cations' strongest Bragg peak is over half a perfect crystal's. Glassy ones have 0.15 to 0.4 of it, and some lie between.", "The hybrid's gaps of these glasses can miss those of real films by about 2 eV either way. Silica's is 9.9 eV against a measured 8.9 (Afanas'ev and Stesmans, 2000).", "The quick quench leaves defects in some films, such as molecules of water, or silicon with under four anions."], "this_stack": {"electron_barrier_ev": 3.263, "hole_barrier_ev": 0.596, "r2scan_gap_at_one_k_point_ev": 1.371}, "mean_of_all_stacks": {"electron_barrier_ev": 2.892, "hole_barrier_ev": 0.966, "percent_with_a_gap": 100.0}, "partly_crystallised": false, "strongest_bragg_peak_of_the_cations": 0.344, "closest_pair_across_without_hydrogen": {"atoms": "Se–O", "angstrom": 3.03}, "hydrogens_on_no_anion": 0, "oxygens_with_two_or_more_hydrogens": 0, "quench_ps": 14.4, "structure_from_learned_potential": {"lattice_angstrom": [[11.46, 0.0, 0.0], [-5.73, 9.924, 0.0], [0.0, 0.0, 23.894]], "sites_fractional": [["Mo", 0.1808, 0.6846, 0.0624], ["Se", 0.8453, 0.3507, 0.9944], ["Se", 0.8476, 0.3489, 0.1328], ["Mo", 0.3474, 0.0166, 0.0617], ["Se", 0.014, 0.6824, 0.9939], ["Se", 0.0158, 0.6866, 0.1331], ["Mo", 0.1805, 0.1832, 0.0615], ["Se", 0.8451, 0.8477, 0.992], ["Se", 0.8443, 0.8485, 0.1299], ["Mo", 0.3474, 0.5168, 0.062], ["Se", 0.013, 0.1835, 0.9922], ["Se", 0.012, 0.1818, 0.1295], ["Mo", 0.513, 0.8498, 0.0616], ["Se", 0.1808, 0.5167, 0.9932], ["Se", 0.1805, 0.518, 0.1304], ["Mo", 0.5111, 0.3476, 0.0643], ["Se", 0.1795, 0.0162, 0.9926], ["Se", 0.1814, 0.0168, 0.13], ["Mo", 0.6775, 0.6843, 0.0628], ["Se", 0.3488, 0.3501, 0.9929], ["Se", 0.344, 0.349, 0.1323], ["Mo", 0.8445, 0.0151, 0.061], ["Se", 0.5126, 0.6826, 0.9919], ["Se", 0.5112, 0.6839, 0.1316], ["Mo", 0.6789, 0.1826, 0.0631], ["Se", 0.3462, 0.8495, 0.9924], ["Se", 0.3474, 0.851, 0.1311], ["Mo", 0.8499, 0.5176, 0.0648], ["Se", 0.5138, 0.1846, 0.9935], ["Se", 0.5119, 0.1811, 0.1327], ["Mo", 0.013, 0.8493, 0.0618], ["Se", 0.6818, 0.5168, 0.9992], ["Se", 0.679, 0.5171, 0.1328], ["Mo", 0.0133, 0.3506, 0.0619], ["Se", 0.6788, 0.0174, 0.9923], ["Se", 0.6791, 0.0151, 0.1314], ["O", 0.4411, 0.7019, 0.3595], ["O", 0.4321, 0.691, 0.7344], ["O", 0.9483, 0.133, 0.6801], ["Tm", 0.0006, 0.3405, 0.4001], ["Tm", 0.1406, 0.4516, 0.826], ["Tm", 0.5212, 0.016, 0.657], ["Tm", 0.8574, 0.5378, 0.5103], ["O", 0.6566, 0.8274, 0.4291], ["Tm", 0.6083, 0.6593, 0.3681], ["Tm", 0.8464, 0.9935, 0.3838], ["O", 0.9499, 0.9591, 0.4606], ["O", 0.111, 0.482, 0.4727], ["Tm", 0.1058, 0.7157, 0.8531], ["Tm", 0.1149, 0.1276, 0.5046], ["O", 0.2864, 0.2129, 0.7883], ["Tm", 0.7533, 0.0897, 0.5137], ["O", 0.6579, 0.4215, 0.5584], ["O", 0.5552, 0.0415, 0.4744], ["O", 0.0351, 0.2795, 0.7738], ["O", 0.1617, 0.2894, 0.4433], ["Tm", 0.1353, 0.1953, 0.725], ["O", 0.8141, 0.3127, 0.5211], ["Tm", 0.7394, 0.6747, 0.8408], ["Tm", 0.48, 0.8528, 0.4234], ["O", 0.7145, 0.086, 0.7383], ["O", 0.4009, 0.9843, 0.7392], ["O", 0.5112, 0.2486, 0.4278], ["Tm", 0.1979, 0.7125, 0.3353], ["O", 0.2342, 0.9369, 0.8616], ["O", 0.7252, 0.5514, 0.4473], ["Tm", 0.0625, 0.8816, 0.4099], ["O", 0.2321, 0.9008, 0.5274], ["O", 0.1311, 0.8022, 0.6614], ["Tm", 0.222, 0.9755, 0.6099], ["O", 0.0183, 0.9785, 0.7598], ["O", 0.0395, 0.5861, 0.5552], ["Tm", 0.5312, 0.8368, 0.2914], ["O", 0.8986, 0.6447, 0.8653], ["O", 0.274, 0.8207, 0.4104], ["Tm", 0.8906, 0.276, 0.7137], ["Tm", 0.5392, 0.4198, 0.4865], ["Tm", 0.0226, 0.3811, 0.553], ["O", 0.6875, 0.2085, 0.8673], ["O", 0.3216, 0.7201, 0.2688], ["Tm", 0.0238, 0.5941, 0.6397], ["Tm", 0.856, 0.5728, 0.3783], ["Tm", 0.4526, 0.6996, 0.8215], ["O", 0.0689, 0.0161, 0.5861], ["O", 0.7243, 0.8911, 0.5466], ["O", 0.9996, 0.6754, 0.4469], ["O", 0.58, 0.4796, 0.6822], ["O", 0.0283, 0.9939, 0.344], ["Tm", 0.0877, 0.171, 0.2875], ["O", 0.6225, 0.2482, 0.6836], ["Tm", 0.5149, 0.7654, 0.5676], ["Tm", 0.692, 0.2737, 0.5973], ["O", 0.8478, 0.3937, 0.7745], ["Tm", 0.4292, 0.3792, 0.8357], ["O", 0.9525, 0.1859, 0.3374], ["O", 0.2248, 0.0648, 0.438], ["O", 0.8162, 0.1416, 0.4302], ["O", 0.2382, 0.4676, 0.5728], ["O", 0.0071, 0.9855, 0.2368], ["Tm", 0.2744, 0.7563, 0.7246], ["Tm", 0.3899, 0.087, 0.4943], ["O", 0.5675, 0.9949, 0.3504], ["O", 0.6291, 0.4564, 0.8772], ["Tm", 0.3171, 0.2648, 0.4014], ["O", 0.3221, 0.4837, 0.8577], ["Tm", 0.1843, 0.7116, 0.4901], ["O", 0.0243, 0.4978, 0.8769], ["O", 0.5197, 0.9226, 0.8373], ["O", 0.9606, 0.169, 0.5457], ["Tm", 0.7706, 0.7696, 0.4844], ["Tm", 0.8298, 0.982, 0.7508], ["O", 0.1056, 0.7814, 0.7698], ["Tm", 0.8875, 0.0044, 0.609], ["Tm", 0.6094, 0.6701, 0.7197], ["O", 0.4032, 0.8108, 0.6346], ["O", 0.145, 0.3614, 0.2404], ["O", 0.3431, 0.2563, 0.5121], ["Tm", 0.822, 0.4278, 0.8598], ["Tm", 0.4311, 0.2742, 0.7032], ["O", 0.0272, 0.7394, 0.3288], ["O", 0.7296, 0.5843, 0.3088], ["O", 0.509, 0.6139, 0.2769], ["O", 0.8296, 0.3767, 0.3849], ["O", 0.2459, 0.09, 0.6884], ["O", 0.6966, 0.8244, 0.805], ["O", 0.5327, 0.6551, 0.6342], ["Tm", 0.8975, 0.8185, 0.2958], ["Tm", 0.5814, 0.1201, 0.7881], ["Tm", 0.6734, 0.5901, 0.603], ["Tm", 0.3035, 0.4929, 0.4854], ["O", 0.9004, 0.3705, 0.634], ["Tm", 0.2914, 0.5102, 0.2985], ["Tm", 0.7275, 0.4526, 0.7265], ["O", 0.1537, 0.5564, 0.6904], ["O", 0.2761, 0.3126, 0.3218], ["O", 0.5558, 0.6024, 0.5273], ["Tm", 0.9579, 0.79, 0.7113], ["O", 0.8489, 0.597, 0.6615], ["O", 0.7896, 0.6512, 0.7609], ["O", 0.4455, 0.4804, 0.4204], ["O", 0.5492, 0.3031, 0.7805], ["O", 0.7977, 0.8455, 0.6822], ["O", 0.1378, 0.5118, 0.3486], ["O", 0.3801, 0.7131, 0.4956], ["O", 0.7275, 0.8537, 0.3109], ["O", 0.6869, 0.0787, 0.6021], ["Tm", 0.6548, 0.1812, 0.4007], ["O", 0.8439, 0.6969, 0.5504], ["O", 0.4471, 0.1038, 0.5946], ["Tm", 0.3172, 0.5359, 0.6556], ["O", 0.2471, 0.666, 0.8105], ["O", 0.8344, 0.763, 0.3861], ["Tm", 0.2253, 0.0027, 0.7751], ["O", 0.3027, 0.3661, 0.6922], ["O", 0.5421, 0.5669, 0.7998], ["H", 0.9931, 0.9803, 0.1971], ["H", 0.6841, 0.518, 0.2802], ["H", 0.5522, 0.5976, 0.246], ["H", 0.0784, 0.3781, 0.224], ["H", 0.6053, 0.9501, 0.8549], ["H", 0.6588, 0.1544, 0.9006], ["H", 0.2785, 0.9862, 0.8946], ["H", 0.6345, 0.464, 0.9177]]}, "structure_after_r2scan": {"lattice_angstrom": [[11.46, 0.0, 0.0], [-5.73, 9.924, 0.0], [0.0, 0.0, 23.894]], "sites_fractional": [["Mo", 0.18, 0.7137, 0.0601], ["Se", 0.8452, 0.3812, 0.9911], ["Se", 0.8461, 0.3814, 0.1285], ["Mo", 0.3452, 0.0473, 0.059], ["Se", 0.0152, 0.7145, 0.9901], ["Se", 0.0132, 0.7166, 0.1292], ["Mo", 0.1785, 0.2141, 0.0585], ["Se", 0.8451, 0.8803, 0.9875], ["Se", 0.8412, 0.8786, 0.1246], ["Mo", 0.3446, 0.5472, 0.0589], ["Se", 0.0134, 0.216, 0.9879], ["Se", 0.0103, 0.2118, 0.1274], ["Mo", 0.512, 0.8807, 0.0588], ["Se", 0.1795, 0.5479, 0.9891], ["Se", 0.1791, 0.5469, 0.1293], ["Mo", 0.5121, 0.3811, 0.0592], ["Se", 0.1794, 0.0486, 0.9889], ["Se", 0.1789, 0.0474, 0.1279], ["Mo", 0.6758, 0.7133, 0.0574], ["Se", 0.3461, 0.3811, 0.9889], ["Se", 0.3447, 0.3801, 0.1285], ["Mo", 0.8449, 0.0483, 0.0569], ["Se", 0.5091, 0.7134, 0.988], ["Se", 0.5114, 0.7141, 0.1283], ["Mo", 0.6771, 0.2135, 0.0594], ["Se", 0.3452, 0.8797, 0.9897], ["Se", 0.3468, 0.8815, 0.1293], ["Mo", 0.8469, 0.5499, 0.0596], ["Se", 0.5109, 0.2137, 0.9897], ["Se", 0.5111, 0.214, 0.129], ["Mo", 0.013, 0.8813, 0.0581], ["Se", 0.6804, 0.5489, 0.9903], ["Se", 0.6784, 0.5494, 0.1286], ["Mo", 0.0138, 0.3813, 0.0588], ["Se", 0.6769, 0.0478, 0.9891], ["Se", 0.6794, 0.0471, 0.1282], ["O", 0.4427, 0.6996, 0.3593], ["O", 0.4318, 0.6813, 0.7372], ["O", 0.9389, 0.1116, 0.68], ["Tm", 0.0102, 0.3396, 0.4014], ["Tm", 0.1408, 0.4552, 0.805], ["Tm", 0.5343, 0.0071, 0.6655], ["Tm", 0.8629, 0.5342, 0.5133], ["O", 0.6617, 0.825, 0.4292], ["Tm", 0.6103, 0.6536, 0.3694], ["Tm", 0.8519, 0.9904, 0.3836], ["O", 0.9555, 0.9545, 0.4604], ["O", 0.1212, 0.4829, 0.4738], ["Tm", 0.1073, 0.7086, 0.8558], ["Tm", 0.1207, 0.1214, 0.5055], ["O", 0.2358, 0.1828, 0.8049], ["Tm", 0.7582, 0.0802, 0.5135], ["O", 0.6625, 0.4177, 0.56], ["O", 0.5621, 0.041, 0.4724], ["O", 0.0097, 0.2551, 0.7725], ["O", 0.171, 0.288, 0.4454], ["Tm", 0.1295, 0.182, 0.729], ["O", 0.8194, 0.3066, 0.5217], ["Tm", 0.7331, 0.6566, 0.8452], ["Tm", 0.4843, 0.8495, 0.4248], ["O", 0.6952, 0.0527, 0.7358], ["O", 0.4033, 0.9808, 0.7427], ["O", 0.5141, 0.2462, 0.4245], ["Tm", 0.2078, 0.7121, 0.336], ["O", 0.2304, 0.9282, 0.8677], ["O", 0.7302, 0.5508, 0.449], ["Tm", 0.0678, 0.8766, 0.4088], ["O", 0.2514, 0.9004, 0.5316], ["O", 0.1333, 0.7869, 0.6666], ["Tm", 0.2285, 0.9625, 0.6145], ["O", 0.0123, 0.9615, 0.7605], ["O", 0.0443, 0.5807, 0.5583], ["Tm", 0.538, 0.8353, 0.2919], ["O", 0.892, 0.623, 0.8727], ["O", 0.2782, 0.8236, 0.4127], ["Tm", 0.867, 0.247, 0.7106], ["Tm", 0.5436, 0.4129, 0.4877], ["Tm", 0.0261, 0.3708, 0.5528], ["O", 0.6545, 0.2015, 0.8776], ["O", 0.3276, 0.7171, 0.2665], ["Tm", 0.0301, 0.5762, 0.6446], ["Tm", 0.8612, 0.5697, 0.38], ["Tm", 0.4539, 0.6939, 0.8242], ["O", 0.0815, 0.0093, 0.586], ["O", 0.7263, 0.8808, 0.5488], ["O", 0.0039, 0.6733, 0.4488], ["O", 0.583, 0.4682, 0.6808], ["O", 0.0358, 0.991, 0.3416], ["Tm", 0.0918, 0.1662, 0.2861], ["O", 0.6573, 0.2431, 0.6874], ["Tm", 0.5147, 0.7629, 0.572], ["Tm", 0.6978, 0.2671, 0.598], ["O", 0.8042, 0.3413, 0.7819], ["Tm", 0.411, 0.3618, 0.8244], ["O", 0.9627, 0.1859, 0.3371], ["O", 0.2278, 0.062, 0.4356], ["O", 0.8242, 0.1405, 0.4297], ["O", 0.2416, 0.4667, 0.5774], ["O", 0.9973, 0.9797, 0.2329], ["Tm", 0.2788, 0.7585, 0.7289], ["Tm", 0.388, 0.0774, 0.4866], ["O", 0.5727, 0.9916, 0.3506], ["O", 0.6108, 0.4278, 0.8727], ["Tm", 0.322, 0.2643, 0.3992], ["O", 0.31, 0.4752, 0.8462], ["Tm", 0.1883, 0.707, 0.4929], ["O", 0.0304, 0.487, 0.8672], ["O", 0.5404, 0.9275, 0.8409], ["O", 0.9637, 0.1567, 0.5469], ["Tm", 0.7754, 0.7645, 0.485], ["Tm", 0.8282, 0.9659, 0.7525], ["O", 0.1043, 0.7763, 0.775], ["Tm", 0.8956, 0.9861, 0.6092], ["Tm", 0.6072, 0.6558, 0.7215], ["O", 0.3998, 0.8038, 0.6402], ["O", 0.1456, 0.3602, 0.2371], ["O", 0.3507, 0.2424, 0.5141], ["Tm", 0.8244, 0.4107, 0.8646], ["Tm", 0.4344, 0.2509, 0.6842], ["O", 0.0325, 0.7347, 0.3294], ["O", 0.7321, 0.5792, 0.3094], ["O", 0.5146, 0.6109, 0.2772], ["O", 0.839, 0.3757, 0.3862], ["O", 0.2376, 0.0802, 0.6935], ["O", 0.6989, 0.8169, 0.812], ["O", 0.5269, 0.6443, 0.6369], ["Tm", 0.9008, 0.8129, 0.2959], ["Tm", 0.587, 0.1234, 0.7896], ["Tm", 0.6743, 0.5868, 0.6041], ["Tm", 0.314, 0.4936, 0.4889], ["O", 0.9119, 0.3564, 0.6319], ["Tm", 0.2965, 0.5067, 0.2969], ["Tm", 0.7187, 0.4377, 0.7312], ["O", 0.1506, 0.5382, 0.7073], ["O", 0.2823, 0.3109, 0.3187], ["O", 0.5527, 0.5922, 0.5291], ["Tm", 0.9574, 0.7737, 0.7149], ["O", 0.8543, 0.5745, 0.6675], ["O", 0.7883, 0.6374, 0.7655], ["O", 0.4498, 0.477, 0.421], ["O", 0.5098, 0.2702, 0.77], ["O", 0.7958, 0.824, 0.683], ["O", 0.1443, 0.5089, 0.347], ["O", 0.3862, 0.7123, 0.4974], ["O", 0.7332, 0.8521, 0.3102], ["O", 0.6721, 0.0656, 0.5977], ["Tm", 0.6627, 0.1799, 0.4006], ["O", 0.8474, 0.6947, 0.5532], ["O", 0.4491, 0.1176, 0.6173], ["Tm", 0.3162, 0.525, 0.6623], ["O", 0.2604, 0.6819, 0.8149], ["O", 0.8393, 0.7618, 0.3854], ["Tm", 0.2252, 0.0008, 0.78], ["O", 0.3094, 0.3582, 0.7017], ["O", 0.5442, 0.5623, 0.8019], ["H", 0.9426, 0.9769, 0.2019], ["H", 0.6845, 0.5065, 0.2833], ["H", 0.5626, 0.5906, 0.2495], ["H", 0.0716, 0.3764, 0.2317], ["H", 0.6279, 0.9325, 0.8391], ["H", 0.6441, 0.1184, 0.8921], ["H", 0.2807, 0.9862, 0.8981], ["H", 0.5949, 0.3759, 0.9066]]}, "definitions": "The barrier for holes is the channel's valence edge less the insulator's, and that for electrons is the insulator's conduction edge less the channel's. By our own rule, the glass's valence edge passes over one filled level for every 20 anions, which in oxides usually puts it 0.2 to 0.7 eV under the highest, and with nitrogen can put it further. Its conduction edge passes over up to as many empty levels that are spread over fewer than ten atoms.", "run_times": ["r²SCAN and HSE06 on the channel in our DFT code, 2 runs (3 to 12 atoms): 10 to 58 s each on 16 vCPUs (AMD EPYC).", "melt, quench and vibrations of the glass with PET-MAD, 6 runs (100 atoms): 1,040 to 2,305 s each on 4 vCPUs (AMD EPYC, Intel Xeon).", "r²SCAN relaxation of the glass in our DFT code, 6 runs (100 atoms): 101 to 878 s each on 16 vCPUs (AMD EPYC, Intel Xeon).", "levels of the glass in our DFT code, once with HSE06 and twice with dielectric-dependent PBE0, 6 runs (100 atoms): 205 to 472 s each on 16 vCPUs (AMD EPYC, Intel Xeon).", "melt and quench of the film with PET-MAD, 16 runs (127 atoms): 1,389 to 2,762 s each on 4 vCPUs (AMD EPYC).", "relaxation of the sheet on the film with PET-MAD and D3, 16 runs (163 atoms): 242 to 741 s each on 4 vCPUs (AMD EPYC, Intel Xeon).", "r²SCAN+rVV10 relaxation of the stack in our DFT code, 16 runs (163 atoms): 78 to 341 s each on 16 vCPUs (AMD EPYC, Intel Xeon)."]}